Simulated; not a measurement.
{"material": "amorphous Si₉₄Sr₆ oxynitride with 67% N", "nominal_atomic_percent": {"N": 39.69, "O": 19.55, "Si": 38.32, "Sr": 2.45}, "how_its_cells_were_made": "The learned potential PET-MAD-S 1.6 cooled 6 melts of about 101 atoms (starting temperature 3700 to 4300 K) at 82 to 95 K/ps, with its pressure corrected to DFT's, to 45% of their starting temperature, and then to 300 K in a few ps. VASP, in r²SCAN+rVV10 without spin, then relaxed each glass's atoms and volume at 0 K. Springs kept the hot anions from pairing. So fast a quench leaves more disorder than a real glass has, and the composition may really crystallise or unmix.", "cell": "Number 1 of 6. One cell's values scatter about the glass's.", "atoms_in_the_cell": {"N": 40, "O": 20, "Si": 39, "Sr": 2}, "structure": {"method": "A learned potential's quench, last relaxed in r²SCAN+rVV10 by our DFT code.", "cubic_cell_side_angstrom": 10.568, "positions_angstrom": {"N": [[3.32, 1.67, 4.18], [10.52, 7.6, 4.08], [6.92, 3.35, 9.08], [7.34, 1.56, 1.41], [2.89, 4.59, 10.56], [0.6, 6.44, 6.93], [4.43, 3.49, 8.27], [7.85, 8.72, 3.43], [8.53, 3.22, 3.43], [2.37, 2.56, 6.69], [4.58, 0.23, 1.98], [5.86, 2.95, 3.56], [0.01, 1.06, 1.2], [3.45, 10.42, 6.33], [9.75, 0.32, 7.96], [3.26, 5.51, 7.63], [5.44, 0.05, 10.14], [7.15, 5.05, 4.99], [5.92, 5.59, 7.3], [8.12, 5.77, 9.67], [9.06, 9.49, 5.74], [2.52, 2.0, 1.44], [4.4, 3.91, 5.42], [7.03, 4.36, 1.16], [9.82, 3.96, 8.12], [9.86, 4.36, 5.26], [9.31, 7.67, 1.5], [4.89, 2.69, 0.59], [8.9, 10.11, 10.45], [1.19, 5.99, 1.93], [9.23, 2.72, 10.22], [2.54, 10.36, 10.37], [7.75, 8.63, 8.16], [8.74, 5.95, 2.96], [8.63, 6.17, 7.09], [1.78, 7.03, 9.79], [5.35, 5.35, 10.11], [3.37, 4.23, 2.72], [4.27, 8.2, 7.13], [9.91, 8.01, 9.17]], "O": [[4.86, 8.92, 4.42], [6.33, 10.09, 6.24], [6.14, 6.83, 3.19], [9.25, 1.63, 5.6], [4.48, 6.48, 5.24], [1.85, 10.5, 2.87], [6.88, 7.67, 5.86], [1.62, 8.82, 7.98], [0.44, 2.13, 3.71], [0.81, 8.89, 0.79], [6.56, 2.97, 6.5], [9.88, 10.33, 3.44], [3.51, 7.01, 2.97], [1.32, 2.15, 9.58], [3.71, 8.37, 0.55], [1.81, 5.73, 4.54], [6.86, 7.32, 0.97], [0.38, 4.67, 10.25], [0.99, 0.39, 5.77], [2.06, 8.21, 5.52]], "Si": [[9.01, 9.7, 8.78], [5.7, 1.13, 0.83], [6.02, 3.87, 7.76], [9.82, 8.7, 0.37], [3.39, 3.43, 1.16], [4.82, 7.32, 3.89], [7.6, 8.99, 6.5], [8.58, 4.81, 4.13], [7.16, 6.13, 6.27], [4.86, 9.4, 6.0], [3.14, 0.9, 2.66], [4.46, 6.48, 6.86], [0.84, 7.41, 8.38], [6.09, 3.74, 5.11], [10.23, 6.73, 2.55], [8.97, 1.22, 0.49], [4.19, 9.94, 0.47], [1.52, 1.15, 0.33], [9.97, 0.33, 6.33], [8.49, 7.07, 8.58], [9.34, 8.93, 4.12], [9.76, 2.75, 4.56], [2.5, 5.73, 3.05], [2.17, 8.61, 10.56], [7.65, 7.34, 2.49], [1.53, 5.63, 0.25], [4.08, 3.2, 3.92], [2.44, 1.22, 5.69], [0.11, 3.25, 9.47], [1.03, 6.99, 5.27], [5.99, 3.77, 10.49], [7.21, 3.11, 2.35], [6.84, 5.91, 0.28], [3.41, 3.83, 6.85], [0.41, 0.73, 2.83], [8.46, 4.03, 9.29], [9.96, 5.1, 6.84], [3.93, 4.94, 9.21], [2.7, 8.92, 6.79]], "Sr": [[3.78, 1.15, 8.55], [6.7, 0.19, 3.75]]}}, "density": {"method": "The volume that VASP's r²SCAN+rVV10 gave after the learned potential's quench.", "known_error": "It was 4% from the measured density (root mean square) in 45 oxide glasses and dense films.", "g_per_cm3": 3.03}, "thermal_conductivity": {"method": "Calculated by the harmonic theory of Allen and Feldman, in r²SCAN+rVV10 without spin, by our plane-wave PAW DFT code. That relaxed the cell's atoms again at its volume, to 0.003 eV/Å, and found its force constants by perturbation theory, at 500 eV and Γ. They were interpolated to 4×4×4 wavevectors, with the long-ranged forces of the Born charges. A mode's diffusivity sums its couplings to the others by the heat flux, and we gave that sum's delta function a Gaussian's standard deviation of 1.8 meV, which is four spacings of the lower half of the modes. The modes have Bose–Einstein statistics, and the structure is frozen at every temperature. Anharmonicity, the long free paths of sound waves, any electrons' heat and a film's interfaces are left out.", "known_error": "It usually reads low, and it failed its check on films. For about 55 bulk oxide glasses at room temperature, it gave a median 0.8 of the measured value, and 0.65 to 1.1 for eight in ten. About a quarter of those were measured as diffusivities, which we multiplied by our own heat capacities. For 19 oxide and nitride films the median was 0.8 too, but that range was 0.5 to 1.6, and it predicted the changes between one laboratory's films no better than assuming none. In–Zn and In–Ga–Zn oxides read 0.45 to 0.75, and no oxide of Hf or Zr could be checked. Other temperatures are nearly unchecked, and the cold values can be much lower still, as Si₃N₄'s was at 100 K.", "at_300_k_w_per_m_k": 1.1, "along_x_y_and_z_at_300_k_w_per_m_k": [1.12, 1.03, 1.15], "by_temperature_w_per_m_k": {"100 K": 0.408, "150 K": 0.653, "200 K": 0.843, "250 K": 0.988, "300 K": 1.1, "400 K": 1.25, "500 K": 1.34, "600 K": 1.4}}, "dielectric_response": {"method": "Perturbation theory in r²SCAN+rVV10 by our DFT code, on a shifted 2×2×2 mesh, with the ions' part from the harmonic modes at Γ. One soft mode can dominate that part in a cell.", "known_error": "These weren't themselves checked against measurements. In 356 oxide cells both constants were a median 2% above those of a method in VASP, whose static constant erred by about 25% against measured oxides. That one was 1.6 to 1.8 times too high for five of nine films with much La or Zr, and only 0.4 to 0.6 of the four highest measured constants, those of Nb₂O₅, SrTa₂O₆, LaLuO₃ and a bismuth borate.", "electronic_dielectric_constant": 3.51, "static_dielectric_constant": 7.35, "mean_born_charges_e": {"N": -2.3, "O": -1.89, "Si": 3.2, "Sr": 2.5}}, "run_times": ["r²SCAN+rVV10 relaxation, perturbation theory with a field and Allen–Feldman sums in our DFT code (101 atoms): 344 s on 16 vCPUs (AMD EPYC)."]}